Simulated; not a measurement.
{"formula": "CeIr2B2", "space_group": "Fddd", "property": "vacancy", "of": {"defect": "B vacancy", "charge": 0}, "method": {"name": "r²SCAN supercell, relaxed in a fixed cell", "program": "dft", "known_error": "In 25 pure metals the vacancy's energy was 0.3 eV from the measured one on average and up to 1.1 eV off; no alloy or metallic compound was checked, and of magnetic compounds only two oxides, whose O vacancies were 0.3 and 0.9 eV too high."}, "notes": ["The values leave out spin–orbit coupling.", "The remaining notes are on the crystal's structure and ground state.", "r²SCAN leaves the 4f electron of trivalent Ce at the Fermi level, which can make an insulator a metal. A partly filled 4f shell has several states in r²SCAN, and a calculation can end in one that is up to 0.1 eV per atom above the lowest.", "r²SCAN can give a metal moments that are too large, or that the real one lacks, and can choose the wrong order."], "caution": "Some of these results are doubtful; see the notes after them.", "values": {"formation_energy_with_its_atom_put_in_its_element_eV": null, "element_as": null, "change_of_net_moment_muB": null}, "structure": {"origin_choice": 2, "cell": {"a": 6.041, "b": 9.397, "c": 10.608}, "sites": [["Ce", "8a", 0.125, 0.125, 0.125], ["Ir", "16g", 0.125, 0.125, 0.4947], ["B", "16f", 0.125, 0.4466, 0.125]], "relaxed_in": "r²SCAN", "starting_structure": "a measured one from the Crystallography Open Database"}, "ground_state": {"method": "r²SCAN", "program": "dft", "energy_above_hull_meV_per_atom": 0, "magnetic_order": "ferromagnetic", "kind_of_order_is_decided_in_this_method": false}, "notes_on_the_results": {"notes": ["Those differ slightly, which adds to the error of any difference between the runs, and can by itself fail a check.", "Its energy isn't settled. Its run on the final, finer k-points didn't finish, which leaves only its energy on the relaxation's. In a supercell of 60 atoms that repeats every 9.4 Å, the calculation gave 1.61 eV for the vacancy, against α-rhombohedral B (space group R-3m). The cell's net moment changed by −0.47 μB. A lone vacancy's energy in this crystal may be very different, so nothing here counts as a value. A learned potential (PET-OMat) gave DFT its first guess.", "The remaining notes are on the crystal's structure and ground state.", "The magnetic order is undecided, since the lowest states are too close to rank with confidence."]}, "run_times": {"this_property": ["The learned potential PET-OMat, relaxations of a supercell with a vacancy (59 atoms, 1 defect position): 38 s on 16 vCPUs (AMD EPYC).", "r²SCAN relaxation in a fixed cell (59 atoms, 16 k-points, spin-polarised, 6 steps): 32 min on 16 vCPUs (AMD EPYC).", "r²SCAN single point (10 atoms, 1,080 k-points, spin-polarised): 22 s on 16 vCPUs (AMD EPYC).", "r²SCAN single point (10 atoms, 96 k-points, spin-polarised): 49 s on 4 vCPUs (AMD EPYC).", "r²SCAN single point (59 atoms, 16 k-points, spin-polarised): 23 min on 32 vCPUs (AMD EPYC).", "r²SCAN single point, with its SCF unconverged, 2 runs (59 atoms, 180 k-points, spin-polarised): 97 min to 2.5 h each on 32 vCPUs.", "r²SCAN single point, out of memory (59 atoms, 180 k-points, spin-polarised): 6 s on 32 vCPUs (AMD EPYC).", "r²SCAN relaxation in a fixed cell (60 atoms, 16 k-points, spin-polarised, 5 steps): 2.1 min on 16 vCPUs (AMD EPYC).", "Together these used 152 vCPU-hours.", "Its runs, timed or not, include those on the perfect crystal, but not any shared ones behind its element's energy."]}}